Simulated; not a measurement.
{"formula": "AgAlTe2", "space_group": "I-42d", "property": "point defect", "of": {"defect": "Te vacancy"}, "method": {"name": "HSE06 supercell at one k-point, with the atoms held where r²SCAN+rVV10 left them after a search in PBEsol, and corrected for its size", "program": "VASP 6.6.1, with our DFT code for the band gap and the permittivities, and pydefect 0.10.1 for the correction", "known_error": "Seven anion vacancies' levels were 0.5 eV from measured ones on average."}, "notes": ["Charges from +2 to −4 were calculated, in a supercell of 48 atoms whose images lie 11.7 Å apart. There, at one mean-value k-point, away from Γ, VASP relaxed 22 defect structures with PBEsol, and then, with r²SCAN+rVV10, the best at each charge that the defect held. A relaxation stops, often at its first step in the second functional, once it is predicted to gain under 4 meV more in the first or 8 meV in the second, and that gain is counted. One that runs out of steps may have up to 50 meV left. The size correction (after Kumagai and Oba) uses a static permittivity of 9.3 to 9.4 by axis.", "The remaining notes are on the crystal's structure and ground state.", "r²SCAN+rVV10 puts Cu's and Ag's filled d levels too high, so such a compound's gap is typically 0.6 to 1.1 eV too narrow, and can close.", "With spin–orbit coupling a gap in r²SCAN+rVV10 is usually too narrow, so it needn't be nearer the real one than the gap without."], "caution": "Some of these results are doubtful; see the notes after them.", "structure": {"cell": {"a": 6.344, "c": 12.019}, "sites": [["Ag", "4a", 0, 0, 0], ["Al", "4b", 0, 0, 0.5], ["Te", "8d", 0.2706, 0.25, 0.125]], "relaxed_in": "r²SCAN+rVV10", "starting_structure": "a measured one from the Crystallography Open Database"}, "values": {"host_band_gap_eV": 2.12, "stable_charges": [2, 0, -1, -2], "transition_levels": [{"charges": "+2/0", "above_valence_band_eV": 0.53, "below_conduction_band_eV": 1.58}, {"charges": "0/-1", "above_valence_band_eV": 1.08, "below_conduction_band_eV": 1.04}, {"charges": "-1/-2", "above_valence_band_eV": 1.55, "below_conduction_band_eV": 0.57}]}, "ground_state": {"method": "r²SCAN+rVV10", "program": "our DFT code", "energy_above_hull_meV_per_atom": 0, "magnetic_order": "none"}, "notes_on_the_results": {"notes": ["VASP then ran HSE06 on five of the defect's structures and on the perfect cell, with the atoms held. Those are the states that were stable in r²SCAN or might become so, and the hybrid hasn't tested any other charge. The valence-band top is the perfect cell's highest level, moved by r²SCAN's step from its k-point to the true top, and the gap of 2.1 eV is HSE06's by our DFT code. These values leave out spin–orbit coupling, which narrows the ground state's gap by 0.16 eV.", "As the Fermi level rises through the gap, the defect's charge goes from +2 to 0, then −1, then −2. (+2/0) lies 0.53 eV above the valence-band top and 1.58 eV below the conduction-band bottom. It takes more than one electron at once (negative U), and there the charge +1 lies 0.53 eV higher. (0/−1) lies 1.08 eV above the valence-band top and 1.04 eV below the conduction-band bottom. (−1/−2) lies 1.55 eV above the valence-band top and 0.57 eV below the conduction-band bottom.", "Counting from the valence-band top, the study from r²SCAN+rVV10's energies, in the same gap, has (+2/0) at 0.27 eV; (0/−1) at 1.08 eV; (−1/−2) at 1.58 eV.", "At a charge of +2, one Al atom nearby moves 1.1 Å away from the site, and then has 3 Te at 2.53 to 2.58 Å and 1 Ag at 2.89 Å, while one other Al atom moves 0.9 Å away from the site. At a charge of 0, one Ag atom nearby moves 1.7 Å towards the site, and then has 1 Ag at 2.70 Å, 2 Al at 2.77 to 2.81 Å and 1 Te at 2.97 Å, while one other Ag atom moves 1.4 Å towards the site. At a charge of −1, with one unpaired electron and 70% of the atoms' spin on two Al, two Ag and two Te, one Ag atom nearby moves 2.0 Å towards the site, and then has 2 Al at 2.58 to 2.69 Å and 1 Ag at 2.73 Å, while one other Ag atom moves 1.4 Å towards the site. At a charge of −2, one Ag atom nearby moves 2.2 Å, into the empty site, and then has 2 Al at 2.46 to 2.60 Å and 1 Ag at 2.72 Å, while one other Ag atom moves 1.5 Å.", "At a charge of −2 it has in effect become Ag on Te's site beside a vacancy of Ag. No barrier to that change was calculated, so a plain vacancy may persist, with other levels. Only the nearest neighbours are listed, so longer bonds may be left out."]}, "run_times": {"this_property": ["Our DFT code, r²SCAN single point, 2 runs (8 atoms): 4 s (36 k-points) and 7 s (147 k-points) on 4 vCPUs (AMD EPYC).", "Our DFT code, r²SCAN single point with band energies, 3 runs (8 atoms): from 6 s (36 k-points, bands at 3 k-points) to 15 s (36 k-points, bands at 49 k-points) on 4 vCPUs (AMD EPYC), summing to 27 s.", "Our DFT code, HSE06 single point with band energies (8 atoms, 75 k-points, bands at 4 k-points): 1.8 min on 16 vCPUs (AMD EPYC).", "Our DFT code, r²SCAN DFPT Γ-point phonons, permittivity and Born charges with their ground state (8 atoms, 75 k-points, 6×6×6 k-mesh for the density and further k-points of its own for the field's response): 60 s on 16 vCPUs (AMD EPYC).", "pydefect, finite-size charge corrections, 28 runs: 2 to 3 s each on 4 vCPUs, summing to 61 s.", "Its runs, timed or not, include those on the perfect crystal, and the semilocal search for the defect's structures."]}}